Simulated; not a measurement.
{"film": "amorphous InGaZnO₄", "defect": "one Cl in place of an O", "series": "Cl atoms in place of O in amorphous InGaZnO₄, from site to site", "method": "Plane-wave PAW DFT in our DFT code, at the one k-point (¼, ¼, ¼) and at the film's own fixed lattice. r²SCAN found the structures, with the middle of a smooth cutoff at 330 eV in the searches and then at 540 eV. HSE06, DD-PBE0 and HISS are single points at those structures, at 510 eV. DD-PBE0 has 1/ε∞ = 0.276 of exact exchange, by the film's calculated ε∞, and HISS is a double range-separated hybrid. An even number of electrons was relaxed without spin, and then tested for a lower magnetic state in r²SCAN, but not in the hybrids. \"HSE06, relaxed\" is no single point, but has each structure converged again in HSE06. At each charge DFT relaxed starting structures about the site. Where a first round of those gave a form of the wanted sort, with an even number of electrons, a learned potential proposed more. The lowest form of that sort was taken, which needn't be the lowest in the cell. Where hops were searched, it then settled, step by step, into any lower minimum that it reaches with its charge kept, either over less than 0.2 eV or, if that minimum is no hop away, by a way no higher than its lowest hop. The film wasn't annealed about it. At +1 it's the ion Cl⁻ at the chosen O's site, or within 2.5 Å of it. At −1, r²SCAN searched for a form that traps two further electrons on metals, of which one lies within 4.2 Å of that site or of the ion. Where there is none, or the level (+1/−1) lies over the conduction edge, it's a shallow donor as far as this search shows, and any such trap is at most metastable. Its starts had the ion at or beside its site, so that form and level are for an ion that has had no time to diffuse away. Parting into a neutral vacancy and a distant ion is often lower, and is estimated apart, where both were calculated. That adds the vacancy's formation energy to that of the added ion that is its cell's lowest in r²SCAN, with no interaction or barrier. Charge 0 wasn't searched, since all three traps of one electron that we tested gave it to the band in a larger cell. A formation energy has the Fermi level at the same method's conduction edge, counts Cl from ½Cl₂ and O from ½O₂ at rest, and has Kumagai and Oba's correction for a charge's images. A level (q/q′) is the Fermi level at which those charges' lowest forms tie. Unless they say otherwise, levels are counted from the same method's conduction edge in the perfect cell, with its atoms at rest, so a positive one is in the band. The valence edge is that cell's highest filled level, and a level under it means that the holes would rather be in the band. Two charges' forms may lie at different places, and what is calculated from both then includes the energy of that move. The edges are from a 2×2×2 mesh through Γ. Electrons that spread over more than a quarter of the atoms are the band's, and give no value. Atoms' charges and spins, lengths and harmonic wavenumbers are r²SCAN's, the last with all but the defect's own atoms held. A free energy adds the ideal gases, those atoms' modes and an O₂'s spin states, less the chosen O's three modes for each O of the film that those atoms include or replace, and no other change in the film's vibrations or edges. To see whether the glass itself had relaxed, each of r²SCAN's forms was undone and relaxed, which can miss a gain. A form one hop away wasn't, and may include one. It's the end of a hop that was recorded, and others may end lower. In, Ga and Zn count as bonded to O, F or N within 2.65, 2.35 and 2.5 Å, and to Cl within 0.35 more. Two anions are bonded within 2.1 Å, or 2.3 with Cl. A metal's count of O leaves out an added O₂. Its bond to O is broken or made if it passes that length by 0.15 Å on both sides. Coordinates are in Å from the middle of the defect's anions, or from the O that has most of a lone hole, as are a form's distances to the chosen site and to other forms. The film's change leaves out any atom that is added or taken out, with its bonds.", "film's_making": "The film is modelled by 8 cubic, periodic and stoichiometric cells of 168 atoms, with no surface and no hydrogen of their own. A learned potential cooled each from a melt, at 10 K/ps from 1,900 to 700 K, at no pressure. r²SCAN relaxed the cells to zero pressure, though a cube keeps a shear stress of about 1 GPa, and aged them: it put a vacancy (neutral, and +2) or a proton at each O, or a hydride beside each metal atom, relaxed, undid that and relaxed again, and kept any form that was over 0.04 eV lower with no O–O or metal–metal bond. A wider search can still find lower ones. A sputtered or ALD film isn't made so, and its structure may differ.", "known_errors": "At 30 sites of ten such defects in three compositions, r²SCAN's search was repeated with up to twice the starts and other random shakes. Of their 55 forms, 51 kept their energy within 0.05 eV. The other four differed by 0.3 to 0.5 eV (20 to 35% of r²SCAN's mean gap), two each way, so a search can miss a lower form. The two that fell were among the five traps beside F or Cl, so the level (+1/−1) may well be too high, there by 0.15 eV. In cells four times as large, relaxed again in r²SCAN at the lower cutoff and with no new search, 55 formation energies moved by 0.13 eV, and 39 levels by 0.12 (root mean squares; both about 9% of that gap). Those of charged added O, of two holes and of two trapped electrons moved by up to 0.5. At the same structures, 16 r²SCAN levels differed in VASP by 0.04 eV, and 47 formation energies by 0.08 (root mean squares; 3 and 6% of that gap). At 15 sites this defect's formation energy at +1 was higher there, by 0.13 eV (9%) on average, for a reason that we haven't traced. From each method's conduction edge, 27 two-electron levels of added O, and of N, F or Cl in an O's place, lay on average 0.60 eV higher in r²SCAN than in the RPA with G₀W₀'s edge, and 0.42 higher in HSE06 (20 and 14% of G₀W₀'s gap). DD-PBE0's and HISS's differed from the RPA's by 2 and 4% of it (root mean squares).", "lab_check": "No energy or level of this defect in an amorphous film was compared with a measurement, so those and their trends with composition are unchecked. In crystals, the enthalpies of making ZnCl₂, GaCl₃ and InCl₃ from their metals' oxides and Cl₂, with O₂ given off, were compared with measured ones, at 298 K and with r²SCAN's harmonic modes. HSE06's were 0.06 eV off for each Cl (a root mean square; 25% of these small enthalpies), within our bar of 0.2 eV, r²SCAN's 28%, DD-PBE0's 24% and HISS's 9%. HSE06's changes between metals were off by 12% of the measured changes, within our bar of 50%. None has dispersion, which would lower these open crystals, so errors may cancel there. HSE06's gap of amorphous InGaZnO₄ is 21% under measured ones, and DD-PBE0's and HISS's are 8 to 9% over.", "cell": {"atoms": "In24 Ga24 Zn24 O96", "side_Å": 12.92, "film's_density_g/cm³": 5.84}, "site": "cell 3, site 110 (In2Zn), an O that was chosen at random, apart from its cell's others", "that_O_in_the_perfect_film": {"its_metals_(and_how_many_O_each_has)": "Zn at 1.96 Å (4 O), In at 2.03 Å (5 O), In at 2.08 Å (5 O)", "Bader_charge_e": -1.25, "electron's_potential_energy_over_the_mean_at_O_eV": 0.21, "atoms_within_3.5_Å_of_it_xyz": "O 0.00 0.00 0.00; Zn 1.16 1.38 -0.76; In -0.83 -1.47 -1.12; In -0.83 -0.33 1.88; O -1.24 -2.43 0.86; O -0.27 2.35 -1.80; O 1.23 2.69 0.63; O -0.13 -0.74 -3.07; O -0.18 1.47 2.94; O 2.35 0.05 2.34; O -1.87 2.63 0.94; Ga -0.21 2.88 1.75; O -2.85 0.11 2.00"}, "cell's_gap_eV": {"r²SCAN": 1.26, "HSE06": 2.38, "DD-PBE0": 3.33, "HISS": 3.27, "HSE06, relaxed": 2.4}, "calculated_static_permittivity_in_the_correction": 13.1, "charges": [{"charge": "+1", "starting_structures": "25", "it_is": "a chloride ion", "its_anions": [{"atom": "Cl", "its_metals_(and_how_many_O_each_has)": "In at 2.48 Å (4 O), Zn at 2.51 Å (3 O), In at 2.59 Å (4 O)", "Bader_charge_e": -0.6}], "from_the_chosen_site_Å": 0.64, "film's_change": {"furthest_move": "Zn by 0.62 Å", "move_over_0.5_Å": "2 Zn", "bonds_made": "1 Ga–O and 1 Zn–O"}, "atoms_within_3.5_Å_xyz": "Cl 0.00 0.00 0.00; In -1.60 -1.43 -1.25; Zn 0.81 2.15 -1.03; In -1.56 -0.26 2.05; O 1.77 0.28 2.33; O -1.91 -2.16 0.78; O 0.68 3.01 0.60; O -0.78 -0.58 -3.10; O -0.89 2.56 -1.85; O -0.77 1.63 2.87; O 1.80 -2.91 -0.36", "its_own_atoms'_wavenumbers_cm⁻¹": [278, 212, 123], "formation_energy_eV": {"r²SCAN": 1.04, "HSE06": 1.4, "DD-PBE0": 1.78, "HISS": 1.83, "HSE06, relaxed": 1.44}, "of_which_the_images'_correction_in_r²SCAN_eV": 0.09, "to_add_for_a_free_energy_eV": {"against": "1 bar of Cl₂ and 0.2 bar of O₂", "100 °C": -0.04}}, {"charge": "−1", "starting_structures": "45, of which 26 shared their charge with a band, or had no bond to hold it", "it_is": "a chloride ion, with two electrons trapped near it", "its_anions": [{"atom": "Cl", "its_metals_(and_how_many_O_each_has)": "In at 2.60 Å (5 O)", "Bader_charge_e": -0.71}], "trapped_electrons": {"of_the_highest_filled_level": "In with 4 O has 22% (and gains 0.63 e), In with 4 O has 17% (and gains 0.47 e)", "closest_of_those_metals": "In–In at 2.79 Å, against 3.21 in the perfect film"}, "from_the_chosen_site_Å": 2.87, "film's_change": {"furthest_move": "O by 1.38 Å", "move_over_0.5_Å": "2 O", "bonds_broken": "2 In–O", "bonds_made": "2 Ga–O"}, "atoms_within_3.5_Å_xyz": "Cl 0.00 0.00 0.00; In 1.19 -1.99 -1.17; Ga 0.88 -2.38 1.73; Ga 1.49 0.75 2.57; Zn -1.24 2.83 -0.35; O -0.24 1.17 2.91; O 0.18 2.73 -1.57; O 2.46 -1.95 0.56; O 0.09 -3.21 0.21; In -3.27 -0.12 -0.35; O -2.49 -2.06 -0.78; O 2.87 1.22 1.52; O 0.23 -1.63 -3.08", "its_own_atoms'_wavenumbers_cm⁻¹": [197, 117, 115], "trapped_electrons'_Kohn–Sham_level_from_the_conduction_edge_eV": {"r²SCAN": -0.62, "HSE06": -1.26, "DD-PBE0": -2.12, "HISS": -1.81}, "formation_energy_eV": {"r²SCAN": 1.62, "HSE06": 1.5, "DD-PBE0": 1.11, "HISS": 1.36}, "of_which_the_images'_correction_in_r²SCAN_eV": 0.1, "to_add_for_a_free_energy_eV": {"against": "1 bar of Cl₂ and 0.2 bar of O₂"}}], "between_the_charges'_forms_in_r²SCAN_Å": {"+1 and −1": 2.3}, "levels_from_the_conduction_edge_eV": {"(+1/−1)": {"r²SCAN": 0.29, "HSE06": 0.05, "DD-PBE0": -0.33, "HISS": -0.24}}, "stablest_of_these_charges_at_the_conduction_edge,_before_any_hop": {"r²SCAN": "+1", "HSE06": "+1", "DD-PBE0": "−1", "HISS": "−1"}, "those_methods_agree_on_it": false, "formation_energy_of_this_site's_bare_vacancy,_before_any_settling_elsewhere,_by_charge_eV": {"+2": {"r²SCAN": 3.07, "HSE06": 3.19, "DD-PBE0": 4.01, "HISS": 4.13, "HSE06, relaxed": 3.21}, "0": {"r²SCAN": 3.22, "HSE06": 3.01, "DD-PBE0": 3.05, "HISS": 3.36, "HSE06, relaxed": 3.03}}, "energy_of_filling_it_from_½Cl₂,_with_electrons_at_the_conduction_edge_eV": {"from charge 0 to +1": {"r²SCAN": -2.17, "HSE06": -1.61, "DD-PBE0": -1.27, "HISS": -1.52, "HSE06, relaxed": -1.59}, "from charge +2 to +1": {"r²SCAN": -2.02, "HSE06": -1.79, "DD-PBE0": -2.23, "HISS": -2.3, "HSE06, relaxed": -1.78}}, "if_it_parts_into_that_vacancy_and_a_distant_ion": {"added_ions_compared_in_this_cell": 2, "formation_energy_of_the_lowest_at_−1_eV": {"r²SCAN": -1.48, "HSE06": -1.3, "DD-PBE0": -1.72, "HISS": -1.71, "HSE06, relaxed": -1.3}, "its_sum_with_the_neutral_vacancy's_eV": {"r²SCAN": 1.74, "HSE06": 1.72, "DD-PBE0": 1.33, "HISS": 1.65, "HSE06, relaxed": 1.73}, "that_sum_over_the_searched_form_at_−1_eV": {"r²SCAN": 0.12, "HSE06": 0.21, "DD-PBE0": 0.22, "HISS": 0.29}, "level_(+1/−1)_with_that_sum,_from_the_conduction_edge_eV": {"r²SCAN": 0.35, "HSE06": 0.16, "DD-PBE0": -0.23, "HISS": -0.09, "HSE06, relaxed": 0.15}}, "notes": ["At charge −1 the ion lies 2.9 Å from its site, so that form may be better seen as an added ion near a neutral vacancy.", "At charge −1, relaxing in HSE06 led to another structure, with a move of 0.7 Å, so that has no value.", "In r²SCAN and HSE06 it's a shallow donor here, unless the ion can leave its site behind, and this form at −1 is at most metastable."], "note_on_the_runs": "A run of rough relaxations has up to four, with the time of all and the steps of the longest.", "run_times": ["rough r²SCAN relaxations of a search, in our DFT code, 24 runs (168 atoms): 67 to 1,717 s each on 4 vCPUs (AMD EPYC, Intel Xeon).", "relaxations with a learned potential, and not DFT (168 atoms): 9 s on one shared H100.", "r²SCAN relaxation and single point, in our DFT code, 4 runs (168 atoms): 179 to 715 s each on 8 vCPUs (AMD EPYC, Intel Xeon).", "single points in HSE06, DD-PBE0, HISS, with the search for lower states, in our DFT code, 2 runs (168 atoms): 42 to 56 s each on one H100.", "HSE06 relaxation and single point, in our DFT code, 2 runs (168 atoms): 24 to 29 s each on one H100.", "r²SCAN force constants by finite differences, in our DFT code, 3 runs (168 atoms): 187 to 343 s each on 8 vCPUs (AMD EPYC, Intel Xeon).", "the molecule Cl₂ in each method, with its modes, in our DFT code (2 atoms): 143 s on 8 vCPUs (AMD EPYC).", "the molecule O₂ in each method, in our DFT code (2 atoms): 231 s on 8 vCPUs (AMD EPYC).", "single points in HSE06, DD-PBE0, HISS, with the search for lower states, in our DFT code (168 atoms): 38 s on one H200.", "HSE06 relaxation and single point, in our DFT code (168 atoms): 26 s on one H200.", "single points in r²SCAN, HSE06, DD-PBE0, HISS, with the search for lower states, in our DFT code (168 atoms): 125 s on one H200.", "single points in HSE06, with the search for lower states, in our DFT code (168 atoms): 37 s on one H200."]}